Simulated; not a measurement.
{"material": "Au(001) on LaGaO₃(120) (orthorhombic perovskite structure)", "family": "metal films on oxides and halides", "design": {"metal": "Au(001)", "substrate": "LaGaO3(120)"}, "interface": "Au(001) on LaGaO₃(120) (orthorhombic perovskite structure)", "metal_structure": "fcc", "model": "A clean film on a clean face, at 0 K. It is strained to a common cell with at least six of its atoms to a layer, and never to a smaller one or a multiple of that, even where the two lattices match, so it usually meets the face at many different sites. The work of adhesion is the work to part them, or twice the metal's surface energy if that is less. The contact angle follows from it by the Young–Dupré equation.", "method": "r²SCAN+rVV10 with PAW at 450 eV, in the DFT code. The learned potential PET-MAD searched for the face's reconstruction and the film's placing, and DFT relaxed the lowest that it found, with the ceramic's lower half held and the film's outer layers rigid. There is no dipole correction. Each material's crystal and surface energy, and an insulator's band edges, were calculated once beforehand, and aren't among this design's timed runs.", "check_against_measurements": {"summary": "The work of adhesion was compared with published wetting, mostly read at second hand (Harding 1970, Ogino 1973, Li 1992, Gladkikh 2015, and others). Nearly all is of liquid drops, whose works were divided by 0.78, the median ratio of the liquids' measured tensions to the calculated surface energies. On 46 pairs, changes were 0.73 J/m² off, against 0.84 for predicting none, but changes of substrate alone were no better than predicting none, and Fe, Co and Ni on silica came out about 1 J/m² too low. So the least change is supported only for a change of metal. A single contact angle, fitted to all pairs, does better, at 0.60. Pairs that reacted in the laboratory were left out, though some are allowed here, such as Ti on MgO. The angle was not scored, and the height and the barrier are unchecked. Three pairs that were found later, on Y₂O₃ and BaTiO₃, were missed by 0.4 to 0.6 J/m², and leave those figures nearly as they are. Only 16 of the listed crystals were compared, so the rest are unchecked, as are films of Sb, Bi and compounds.", "properties": {"work of adhesion": {"bar": "missed, with an error in a change of 0.73 J/m² where at most 0.45 was allowed, and 73% of signs right where 80% were needed", "least_change_taken_as_resolved": "0.8 J/m²"}}, "failed": {"a work of adhesion's change between two substrates": "an error in a change of 0.68 J/m², against a bar of 0.45 and 0.60 for predicting no change"}}, "work_of_adhesion_J_per_m2": 0.93, "work_to_part_J_per_m2": 0.93, "work_to_part_before_sides_relax_J_per_m2": 1.26, "work_to_part_by_PET_MAD_J_per_m2": 0.49, "given_back_as_sides_relax_J_per_m2": {"film": 0.08, "ceramic": 0.26}, "contact_angle_degrees": 110, "metal_surface_energy_J_per_m2": 1.39, "ceramic_surface_energy_mean_of_both_faces_J_per_m2": 1.56, "first_layer_above_highest_ceramic_atom_angstrom": 1.72, "first_layer_to_nearest_ceramic_atom": {"Au–O": {"least_angstrom": 2.18, "mean_angstrom": 2.78, "film_atoms": 17, "film_atoms_near_the_least": 7, "near_means_within_angstrom": 0.35}, "Au–La": {"least_angstrom": 3.1, "mean_angstrom": 3.52, "film_atoms": 17, "film_atoms_near_the_least": 10, "near_means_within_angstrom": 0.35}, "Au–Ga": {"least_angstrom": 2.65, "mean_angstrom": 3.4, "film_atoms": 17, "film_atoms_near_the_least": 4, "near_means_within_angstrom": 0.35}}, "in_the_top_angstrom_of_a_cell_of_the_bare_face": "2 O and 1 La", "area_angstrom2": 147.9, "film_principal_strains": [0.057, -0.0208], "angle_as_laid_between_film_shortest_in_plane_bond_and_face_shortest_repeat_degrees": 31.4, "k_mesh": [3, 2, 1], "electron_barrier_with_HSE06_edges_eV": 2.95, "ceramic_HSE06_gap_on_its_mesh_eV": 5.53, "barrier_range_over_the_middle_atoms_eV": 0.52, "barrier_definition": "The bulk's HSE06 conduction edge, lined up on the electrostatic potential at the slab's middle atoms, less the slab's r²SCAN+rVV10 Fermi level. The range is the span of those atoms' line-ups. That span is between single sites of a thin, relaxed slab, and isn't the mean's error. In 173 test designs the innermost atoms alone moved the mean by at most about 0.25 eV.", "bulk_HSE06_and_r2SCAN_edges_seconds_on_16_CPUs": 175, "crystals": ["LaGaO₃ is indexed in Pnma, with a = 5.481 Å, b = 7.755 Å, c = 5.508 Å, as DFT relaxed it. It started from the Crystallography Open Database's entry 1526869, which PET-MAD relaxed first."], "structure_relaxed_by_PET_MAD": {"cell_angstrom": [[0.0, -11.015, 0.0], [13.428, -5.508, 0.0], [0.0, 0.0, 28.459]], "elements": ["O", "O", "O", "O", "La", "La", "O", "O", "Ga", "Ga", "Ga", "Ga", "O", "O", "La", "La", "O", "O", "O", "O", "O", "O", "O", "O", "La", "La", "O", "O", "Ga", "Ga", "Ga", "Ga", "O", "O", "La", "La", "O", "O", "O", "O", "O", "O", "O", "O", "La", "La", "O", "O", "Ga", "Ga", "Ga", "Ga", "O", "O", "La", "La", "O", "O", "O", "O", "O", "O", "O", "O", "La", "La", "O", "O", "Ga", "Ga", "Ga", "Ga", "O", "O", "La", "La", "O", "O", "O", "O", "O", "O", "O", "O", "La", "La", "O", "O", "Ga", "Ga", "Ga", "Ga", "O", "O", "La", "La", "O", "O", "O", "O", "O", "O", "O", "O", "La", "La", "O", "O", "Ga", "Ga", "Ga", "Ga", "O", "O", "La", "La", "O", "O", "O", "O", "Au", "Au", "Au", "Au", "Au", "Au", "Au", "Au", "Au", "Au", "Au", "Au", "Au", "Au", "Au", "Au", "Au", "Au", "Au", "Au", "Au", "Au", "Au", "Au", "Au", "Au", "Au", "Au", "Au", "Au", "Au", "Au", "Au", "Au", "Au", "Au", "Au", "Au", "Au", "Au", "Au", "Au", "Au", "Au", "Au", "Au", "Au", "Au", "Au", "Au", "Au", "Au", "Au", "Au", "Au", "Au", "Au", "Au", "Au", "Au", "Au", "Au", "Au", "Au", "Au", "Au", "Au", "Au"], "positions_angstrom": [[0.928, -10.467, 5.5], [0.928, -4.96, 5.5], [7.696, -6.348, 5.714], [7.696, -11.856, 5.714], [12.381, -11.078, 6.384], [12.381, -5.571, 6.384], [5.854, -8.69, 6.558], [5.854, -3.182, 6.558], [2.276, -11.017, 6.522], [2.276, -5.51, 6.522], [9.007, -10.996, 6.577], [9.007, -5.488, 6.577], [12.558, -7.869, 6.55], [12.558, -13.376, 6.55], [5.738, -5.466, 6.486], [5.738, -10.974, 6.486], [10.232, -9.651, 6.61], [10.232, -15.158, 6.61], [3.614, -6.738, 6.776], [3.614, -12.245, 6.776], [3.11, -9.562, 7.332], [3.11, -4.055, 7.332], [9.995, -6.82, 7.437], [9.995, -12.328, 7.437], [1.03, -8.344, 7.899], [1.03, -2.836, 7.899], [7.839, -10.518, 8.012], [7.839, -5.01, 8.012], [11.181, -8.312, 7.809], [11.181, -13.82, 7.809], [4.472, -8.256, 7.796], [4.472, -2.749, 7.796], [1.145, -5.961, 8.016], [1.145, -11.468, 8.016], [7.838, -8.142, 7.903], [7.838, -13.65, 7.903], [12.377, -9.79, 8.467], [12.377, -15.297, 8.467], [5.805, -6.91, 8.588], [5.805, -12.418, 8.588], [5.314, -9.747, 8.983], [5.314, -4.24, 8.983], [12.2, -6.974, 9.093], [12.2, -12.481, 9.093], [3.333, -10.997, 9.54], [3.333, -5.489, 9.54], [10.034, -8.672, 9.405], [10.034, -14.179, 9.405], [6.705, -10.996, 9.611], [6.705, -5.488, 9.611], [13.41, -11.033, 9.59], [13.41, -5.526, 9.59], [3.364, -7.87, 9.445], [3.364, -2.363, 9.445], [10.17, -5.545, 9.649], [10.17, -11.053, 9.649], [1.176, -9.518, 10.022], [1.176, -4.01, 10.022], [8.091, -6.764, 10.165], [8.091, -12.271, 10.165], [7.56, -9.518, 10.58], [7.568, -4.002, 10.582], [1.042, -6.785, 10.692], [1.032, -1.281, 10.679], [5.484, -8.274, 10.982], [5.498, -2.776, 11.059], [12.274, -10.663, 11.148], [12.292, -5.138, 11.164], [2.228, -8.267, 11.096], [2.233, -2.769, 11.085], [8.955, -8.254, 11.05], [8.951, -13.757, 11.062], [5.628, -5.894, 11.231], [5.631, -11.383, 11.201], [12.357, -8.258, 11.127], [12.347, -13.759, 11.145], [3.483, -9.668, 11.576], [3.484, -4.18, 11.597], [10.341, -7.027, 11.649], [10.309, -12.509, 11.723], [9.835, -9.726, 12.034], [9.878, -4.182, 12.032], [3.294, -6.973, 12.177], [3.29, -1.467, 12.104], [7.766, -10.948, 12.762], [7.85, -5.375, 12.792], [1.148, -8.7, 12.778], [1.139, -3.218, 12.738], [11.192, -11.009, 12.803], [11.203, -5.527, 12.811], [4.496, -11.027, 12.787], [4.501, -5.506, 12.844], [7.904, -7.796, 12.733], [7.897, -13.294, 12.782], [1.177, -5.604, 12.87], [1.151, -11.11, 12.849], [5.682, -9.525, 13.207], [5.698, -4.03, 13.243], [12.488, -6.887, 13.277], [12.475, -12.374, 13.291], [12.109, -9.522, 13.633], [12.119, -15.038, 13.675], [5.46, -6.839, 13.973], [5.531, -12.378, 13.771], [10.038, -8.239, 14.11], [10.03, -13.711, 14.102], [3.184, -10.645, 14.108], [3.165, -5.044, 14.177], [6.656, -8.203, 14.091], [6.682, -2.783, 14.299], [13.36, -8.245, 14.236], [13.322, -13.737, 14.288], [9.886, -5.97, 14.096], [9.873, -11.308, 14.211], [3.355, -8.342, 14.183], [3.41, -2.718, 14.179], [7.888, -9.119, 15.072], [8.113, -3.92, 14.815], [1.319, -7.206, 14.926], [1.334, -1.669, 14.838], [14.115, -22.552, 16.694], [15.857, -14.546, 17.098], [15.134, -18.703, 16.942], [17.438, -17.031, 16.855], [19.716, -15.427, 16.835], [16.765, -21.392, 16.709], [18.973, -19.572, 16.741], [21.234, -17.933, 16.769], [23.831, -16.682, 16.506], [18.22, -23.885, 16.938], [20.456, -22.145, 16.886], [22.939, -20.71, 16.881], [25.408, -19.081, 16.705], [22.113, -24.618, 16.983], [24.58, -23.15, 16.824], [13.45, -15.961, 16.872], [12.598, -20.116, 16.643], [12.191, -11.296, 18.732], [13.801, -13.851, 18.896], [13.027, -18.171, 18.871], [15.4, -16.614, 18.916], [17.853, -14.961, 18.926], [14.604, -20.772, 18.802], [17.006, -19.194, 18.866], [19.383, -17.518, 18.884], [21.83, -15.936, 18.765], [16.144, -23.283, 18.832], [18.548, -21.687, 18.881], [20.957, -20.06, 18.866], [23.322, -18.459, 18.759], [20.159, -24.315, 18.941], [22.529, -22.699, 18.899], [24.872, -21.035, 18.875], [24.121, -25.338, 18.811], [14.226, -22.853, 20.909], [15.805, -14.43, 20.909], [15.016, -18.642, 20.909], [17.385, -17.022, 20.909], [19.755, -15.402, 20.909], [16.595, -21.234, 20.909], [18.965, -19.614, 20.909], [21.335, -17.994, 20.909], [23.704, -16.374, 20.909], [18.175, -23.825, 20.909], [20.545, -22.206, 20.909], [22.914, -20.586, 20.909], [25.284, -18.966, 20.909], [22.124, -24.797, 20.909], [24.494, -23.177, 20.909], [13.436, -16.05, 20.909], [12.646, -20.262, 20.909], [12.251, -11.352, 22.959], [13.831, -13.944, 22.959], [13.041, -18.156, 22.959], [15.41, -16.536, 22.959], [17.78, -14.916, 22.959], [14.62, -20.748, 22.959], [16.99, -19.128, 22.959], [19.36, -17.508, 22.959], [21.73, -15.888, 22.959], [16.2, -23.339, 22.959], [18.57, -21.72, 22.959], [20.94, -20.1, 22.959], [23.309, -18.48, 22.959], [20.15, -24.311, 22.959], [22.519, -22.691, 22.959], [24.889, -21.072, 22.959], [24.099, -25.283, 22.959]]}, "structure_relaxed_by_DFT": {"cell_angstrom": [[0.0, -11.015, 0.0], [13.428, -5.508, 0.0], [0.0, 0.0, 28.459]], "elements": ["O", "O", "O", "O", "La", "La", "O", "O", "Ga", "Ga", "Ga", "Ga", "O", "O", "La", "La", "O", "O", "O", "O", "O", "O", "O", "O", "La", "La", "O", "O", "Ga", "Ga", "Ga", "Ga", "O", "O", "La", "La", "O", "O", "O", "O", "O", "O", "O", "O", "La", "La", "O", "O", "Ga", "Ga", "Ga", "Ga", "O", "O", "La", "La", "O", "O", "O", "O", "O", "O", "O", "O", "La", "La", "O", "O", "Ga", "Ga", "Ga", "Ga", "O", "O", "La", "La", "O", "O", "O", "O", "O", "O", "O", "O", "La", "La", "O", "O", "Ga", "Ga", "Ga", "Ga", "O", "O", "La", "La", "O", "O", "O", "O", "O", "O", "O", "O", "La", "La", "O", "O", "Ga", "Ga", "Ga", "Ga", "O", "O", "La", "La", "O", "O", "O", "O", "Au", "Au", "Au", "Au", "Au", "Au", "Au", "Au", "Au", "Au", "Au", "Au", "Au", "Au", "Au", "Au", "Au", "Au", "Au", "Au", "Au", "Au", "Au", "Au", "Au", "Au", "Au", "Au", "Au", "Au", "Au", "Au", "Au", "Au", "Au", "Au", "Au", "Au", "Au", "Au", "Au", "Au", "Au", "Au", "Au", "Au", "Au", "Au", "Au", "Au", "Au", "Au", "Au", "Au", "Au", "Au", "Au", "Au", "Au", "Au", "Au", "Au", "Au", "Au", "Au", "Au", "Au", "Au"], "positions_angstrom": [[0.928, -10.467, 5.5], [0.928, -4.96, 5.5], [7.696, -6.348, 5.714], [7.696, -11.856, 5.714], [12.381, -11.078, 6.384], [12.381, -5.571, 6.384], [5.854, -8.69, 6.558], [5.854, -3.182, 6.558], [2.276, -11.017, 6.522], [2.276, -5.51, 6.522], [9.007, -10.996, 6.577], [9.007, -5.488, 6.577], [12.558, -7.869, 6.55], [12.558, -13.376, 6.55], [5.738, -5.466, 6.486], [5.738, -10.974, 6.486], [10.232, -9.651, 6.61], [10.232, -15.158, 6.61], [3.614, -6.738, 6.776], [3.614, -12.245, 6.776], [3.11, -9.562, 7.332], [3.11, -4.055, 7.332], [9.995, -6.82, 7.437], [9.995, -12.328, 7.437], [1.03, -8.344, 7.899], [1.03, -2.836, 7.899], [7.839, -10.518, 8.012], [7.839, -5.01, 8.012], [11.181, -8.312, 7.809], [11.181, -13.82, 7.809], [4.472, -8.256, 7.796], [4.472, -2.749, 7.796], [1.145, -5.961, 8.016], [1.145, -11.468, 8.016], [7.838, -8.142, 7.903], [7.838, -13.65, 7.903], [12.377, -9.79, 8.467], [12.377, -15.297, 8.467], [5.805, -6.91, 8.588], [5.805, -12.418, 8.588], [5.314, -9.747, 8.983], [5.314, -4.24, 8.983], [12.2, -6.974, 9.093], [12.2, -12.481, 9.093], [3.333, -10.997, 9.54], [3.333, -5.489, 9.54], [10.034, -8.672, 9.405], [10.034, -14.179, 9.405], [6.705, -10.996, 9.611], [6.705, -5.488, 9.611], [13.41, -11.033, 9.59], [13.41, -5.526, 9.59], [3.364, -7.87, 9.445], [3.364, -2.363, 9.445], [10.17, -5.545, 9.649], [10.17, -11.053, 9.649], [1.176, -9.518, 10.022], [1.176, -4.01, 10.022], [8.091, -6.764, 10.165], [8.091, -12.271, 10.165], [7.561, -9.519, 10.58], [7.573, -4.006, 10.584], [1.045, -6.786, 10.686], [1.032, -1.286, 10.67], [5.509, -8.264, 10.981], [5.527, -2.764, 11.053], [12.286, -10.66, 11.147], [12.292, -5.133, 11.157], [2.241, -8.262, 11.072], [2.245, -2.767, 11.066], [8.959, -8.253, 11.036], [8.958, -13.755, 11.05], [5.638, -5.89, 11.231], [5.63, -11.384, 11.195], [12.368, -8.263, 11.112], [12.362, -13.769, 11.132], [3.484, -9.66, 11.577], [3.499, -4.17, 11.608], [10.339, -7.021, 11.656], [10.318, -12.505, 11.709], [9.838, -9.725, 12.014], [9.883, -4.183, 12.03], [3.299, -6.948, 12.158], [3.284, -1.444, 12.088], [7.771, -10.937, 12.762], [7.852, -5.376, 12.777], [1.148, -8.694, 12.758], [1.138, -3.233, 12.711], [11.199, -11.004, 12.789], [11.209, -5.518, 12.808], [4.502, -11.021, 12.775], [4.513, -5.5, 12.832], [7.89, -7.779, 12.717], [7.888, -13.292, 12.772], [1.164, -5.605, 12.84], [1.166, -11.092, 12.809], [5.682, -9.517, 13.19], [5.715, -4.032, 13.252], [12.503, -6.87, 13.252], [12.478, -12.366, 13.287], [12.116, -9.506, 13.611], [12.124, -15.02, 13.66], [5.463, -6.843, 13.96], [5.525, -12.382, 13.763], [10.042, -8.243, 14.056], [10.047, -13.69, 14.057], [3.202, -10.634, 14.116], [3.171, -5.042, 14.19], [6.656, -8.204, 14.089], [6.699, -2.768, 14.302], [13.368, -8.229, 14.201], [13.326, -13.732, 14.277], [9.904, -5.971, 14.111], [9.868, -11.309, 14.174], [3.357, -8.334, 14.129], [3.412, -2.703, 14.129], [7.892, -9.174, 15.006], [8.138, -3.91, 14.807], [1.319, -7.204, 14.895], [1.351, -1.653, 14.766], [14.096, -22.535, 16.64], [15.818, -14.513, 17.001], [15.062, -18.694, 16.87], [17.382, -17.043, 16.745], [19.675, -15.471, 16.75], [16.858, -21.507, 16.515], [18.955, -19.592, 16.684], [21.186, -17.95, 16.645], [23.748, -16.61, 16.506], [18.216, -23.996, 16.859], [20.438, -22.261, 16.807], [22.886, -20.743, 16.772], [25.347, -19.02, 16.657], [22.174, -24.682, 16.907], [24.596, -23.13, 16.714], [13.426, -15.896, 16.766], [12.573, -20.114, 16.573], [12.186, -11.302, 18.646], [13.785, -13.852, 18.774], [12.998, -18.144, 18.744], [15.373, -16.61, 18.774], [17.81, -14.99, 18.799], [14.601, -20.766, 18.684], [16.988, -19.213, 18.708], [19.351, -17.532, 18.758], [21.795, -15.959, 18.637], [16.127, -23.26, 18.677], [18.517, -21.701, 18.734], [20.926, -20.095, 18.73], [23.28, -18.48, 18.634], [20.165, -24.35, 18.797], [22.518, -22.698, 18.765], [24.84, -21.035, 18.728], [24.116, -25.353, 18.705], [14.208, -22.863, 20.714], [15.788, -14.44, 20.714], [14.998, -18.652, 20.714], [17.367, -17.032, 20.714], [19.737, -15.412, 20.714], [16.577, -21.243, 20.714], [18.947, -19.623, 20.714], [21.317, -18.004, 20.714], [23.686, -16.384, 20.714], [18.157, -23.835, 20.714], [20.527, -22.215, 20.714], [22.896, -20.595, 20.714], [25.266, -18.976, 20.714], [22.107, -24.807, 20.714], [24.476, -23.187, 20.714], [13.418, -16.06, 20.714], [12.628, -20.271, 20.714], [12.233, -11.362, 22.764], [13.813, -13.954, 22.764], [13.023, -18.166, 22.764], [15.392, -16.546, 22.764], [17.762, -14.926, 22.764], [14.603, -20.757, 22.764], [16.972, -19.137, 22.764], [19.342, -17.518, 22.764], [21.712, -15.898, 22.764], [16.182, -23.349, 22.764], [18.552, -21.729, 22.764], [20.922, -20.109, 22.764], [23.291, -18.49, 22.764], [20.132, -24.321, 22.764], [22.502, -22.701, 22.764], [24.871, -21.081, 22.764], [24.081, -25.293, 22.764]]}, "run_times": ["search of a film's placings with PET-MAD (188 atoms): 187 s on 16 vCPUs (AMD EPYC).", "r²SCAN+rVV10 relaxation of a slab, 5 runs (68 to 188 atoms): 115 to 910 s each on 16 vCPUs (AMD EPYC, Intel Xeon).", "r²SCAN+rVV10 levels of a slab (188 atoms): 546 s on 16 vCPUs (Intel Xeon)."]}